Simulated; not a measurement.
{"formula": "Ni6SiS2", "space_group": "I4mm", "property": "band gap", "method": {"name": "HSE06, without phonons or spin–orbit coupling", "program": "dft", "known_error": "In our tests HSE06 left no gap in two magnets that are measured to have one of about 1 eV or more."}, "notes": ["The calculation keeps the crystal's symmetry, so it could miss a gap that needs orbitals or charges to order, or atoms to pair."], "caution": "Some of these results are doubtful; see the notes after them.", "values": {"band_gap_eV": 0.0, "sizes_of_the_largest_moments_within_atomic_spheres_μB": {"Ni": 0.92}}, "structure": {"cell": {"a": 3.484, "c": 17.706}, "sites": [["Ni", "2a", 0, 0, 0], ["Ni", "2a", 0, 0, 0.292], ["Ni", "4b", 0, 0.5, 0.0973], ["Ni", "4b", 0, 0.5, 0.4022], ["Si", "2a", 0, 0, 0.4981], ["S", "2a", 0, 0, 0.1723], ["S", "2a", 0, 0, 0.8188]], "relaxed_in": "r²SCAN", "starting_structure": "a calculated one, made by putting other elements into a structure from the Materials Project or the Crystallography Open Database and relaxing it with the learned potential PET-OMat"}, "ground_state": {"method": "r²SCAN", "program": "dft", "energy_above_hull_meV_per_atom": 39, "band_gap_eV": 0.0, "magnetic_order": "antiferromagnetic"}, "notes_on_the_results": {"notes": ["HSE06's run for the gap ends with other moments than the ground state's: the moment on one Ni goes from 0.01 to 0.70 μB.", "The remaining notes are on the crystal's structure and ground state.", "Only some starts reach its moments, and DFT often gives such a metal moments that the real one lacks, so this one's may not be real."]}, "run_times": {"this_property": ["HSE06 single point with band energies, 2 runs (18 atoms, 80 k-points, bands at 10 k-points, spin-polarised): 3.5 to 3.8 min each on 16 vCPUs (AMD EPYC).", "PBEsol+U single point, 2 runs (18 atoms, 15 k-points, spin-polarised): 15 to 16 s each on 4 vCPUs (AMD EPYC).", "PBEsol+U search for the lowest filling of the orbitals (18 atoms, 15 k-points, spin-polarised, light settings): 2.5 min on 4 vCPUs (AMD EPYC).", "Together these used 2.1 vCPU-hours."]}}